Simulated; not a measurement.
{"formula": "Zn2MoO4(TeO3)", "space_group": "P2_1", "property": "Seebeck coefficient against doping and temperature", "of": {"carriers": "holes"}, "method": {"name": "Boltzmann equation at a constant relaxation time, on HSE06's bands with spin–orbit coupling, as our own script fitted them to its levels and r²SCAN's", "program": "The DFT code and BoltzTraP2 26.3.1", "known_error": "In our only tests with gaps over 1 eV in r²SCAN, on three oxides and TiCoSb, whose gaps reach 2.2 eV, it fell short of all 14 measured coefficients, typically by a third."}, "notes": ["BoltzTraP2 interpolated the bands from 140 k-points that symmetry leaves distinct, and misses further points near the edges by about 1 meV.", "Each mass is that of one parabolic band with as many holes and the same conductivity or Seebeck coefficient.", "The values without an axis are for grains of all orientations side by side. In so low a symmetry the axes are the conductivity's principal ones, which are found anew at each doping and temperature.", "While one sign of carrier conducts, the coefficient depends on how the relaxation time changes with energy, and not on its length. The second set of values has scattering in proportion to the density of states, which in doped crystals missed measurements by more, nearly always falling short, and sometimes had the wrong sign.", "Doping only moves the Fermi level in the static crystal's bands, which is crude at 10²¹ per cm³. Phonon drag and polarons are left out, and whether the crystal can be so doped or so heated isn't calculated.", "The remaining notes are on the crystal's structure and ground state.", "In a wide-gap oxide of Ti, V, Nb, Ta, Mo or W, the gap in r²SCAN is typically 0 to 15% below the measured edge of absorption, by our tests."], "caution": "Some of these results are doubtful; see the notes after them.", "structure": {"cell": {"a": 5.163, "b": 8.43, "c": 7.267, "beta": 99.53}, "sites": [["Zn", "2a", 0.0233, 0, 0.2616], ["Zn", "2a", 0.4476, 0.176, 0.9859], ["Mo", "2a", 0.4227, 0.67, 0.4832], ["Te", "2a", 0.0141, 0.8886, 0.8574], ["O", "2a", 0.1882, 0.346, 0.954], ["O", "2a", 0.2057, 0.6972, 0.8689], ["O", "2a", 0.2212, 0.5204, 0.5522], ["O", "2a", 0.2454, 0.8484, 0.4473], ["O", "2a", 0.2522, 0.9891, 0.0487], ["O", "2a", 0.2872, 0.1935, 0.3453], ["O", "2a", 0.4966, 0.1096, 0.7337]], "relaxed_in": "r²SCAN", "starting_structure": "a measured one from the Crystallography Open Database"}, "values": {"net_doping_per_cm3": [1e+18, 1e+19, 1e+20, 1e+21], "seebeck_coefficient_microvolt_per_K": {"300 K": [668, 470, 281, 124], "600 K": [770, 572, 374, 183], "900 K": [807, 608, 410, 213]}, "seebeck_coefficient_with_scattering_by_density_of_states_microvolt_per_K": {"300 K": [557, 359, 170, 33], "600 K": [688, 490, 294, 116], "900 K": [755, 557, 359, 171]}, "seebeck_coefficient_by_axis_microvolt_per_K": {"best conducting": {"300 K": [667, 470, 279, 115], "600 K": [761, 563, 365, 173], "900 K": [795, 596, 398, 199]}, "second": {"300 K": [669, 472, 284, 134], "600 K": [776, 578, 380, 189], "900 K": [812, 613, 415, 218]}, "third": {"300 K": [671, 473, 286, 160], "600 K": [810, 612, 416, 229], "900 K": [854, 656, 458, 262]}}, "conductivity_over_relaxation_time_1e18_per_ohm_m_s": {"300 K": [0.0098, 0.098, 0.92, 6.6], "600 K": [0.0051, 0.051, 0.5, 4.3], "900 K": [0.0034, 0.034, 0.34, 3.1]}, "conductivity_over_relaxation_time_by_axis_1e18_per_ohm_m_s": {"best conducting": {"300 K": [0.019, 0.19, 1.8, 13], "600 K": [0.0096, 0.096, 0.94, 7.9], "900 K": [0.0062, 0.062, 0.61, 5.4]}, "second": {"300 K": [0.0076, 0.076, 0.71, 5.3], "600 K": [0.0041, 0.041, 0.4, 3.5], "900 K": [0.0028, 0.028, 0.28, 2.6]}, "third": {"300 K": [0.0024, 0.024, 0.22, 1.6], "600 K": [0.0015, 0.015, 0.15, 1.4], "900 K": [0.0013, 0.013, 0.13, 1.2]}}, "fermi_level_below_the_valence_band_top_eV": {"300 K": [-0.13, -0.07, -0.01, 0.06], "600 K": [-0.35, -0.23, -0.11, 0.02], "900 K": [-0.59, -0.41, -0.23, -0.04]}, "conductivity_mass_in_electron_masses": {"300 K": [2.9, 2.9, 3.1, 4.3], "600 K": [5.6, 5.6, 5.7, 6.6], "900 K": [8.2, 8.2, 8.3, 9.2]}, "seebeck_mass_in_electron_masses": {"300 K": [3.9, 3.9, 4.0, 4.7], "600 K": [4.3, 4.3, 4.3, 4.2], "900 K": [3.8, 3.8, 3.8, 3.6]}, "highest_power_factor_over_relaxation_time_1e10_W_per_m_K2_s": {"300 K": 11, "600 K": 14, "900 K": 14}, "doping_at_that_power_factor_per_cm3": {"300 K": 6e+20, "600 K": 9e+20, "900 K": 1e+21}, "seebeck_coefficient_at_that_power_factor_microvolt_per_K": {"300 K": 157, "600 K": 190, "900 K": 213}, "gap_of_these_bands_eV": 4.79}, "ground_state": {"method": "r²SCAN", "program": "dft", "energy_above_hull_meV_per_atom": 0, "magnetic_order": "none"}, "notes_on_the_results": {"notes": ["The bands are r²SCAN's, corrected by a fit to HSE06's own levels at 49 k-points. Near the edges the fit misses a point that is left out of it by about 18 meV, on average.", "The bands have a gap of 4.79 eV, against a gap of 3.81 eV in r²SCAN with spin–orbit coupling.", "Within 0.3 eV of their top, the valence bands have maxima at Γ (one valley), at a point near k = (0.26, 0, −0.4) (2 valleys, 0.11 eV lower) and at a point near k = (0.4, 0, −0.5) (2 valleys, in one spin–orbit branch, 0.28 eV lower). Here k is in the reciprocal axes of the conventional cell. Near the valence band's top the fit misses one of HSE06's own levels by 87 meV, so a valley there may be only the fit's, and the holes' masses and coefficients may be well off. Valleys with a barrier of under 15 meV between them count as one. Where the coupling parts the spins, a valley that is named for a point may lie beside it.", "The highest power factor is sought among the dopings of 10¹⁷ to 10²¹ per cm³ that give the coefficient the carriers' own sign, and leave the Fermi level within 0.5 eV of the gap. At 900 K it is still rising at one of those limits."]}, "run_times": {"this_property": ["r²SCAN+SOC single point with band energies, 5 runs (22 atoms, 36 k-points): from 26 s (bands at 7 k-points) to 61 s (bands at 65 k-points) on 16 vCPUs (AMD EPYC), summing to 3.7 min.", "Gaussian-process model of a hybrid's correction to the bands, 4 runs: 2 to 3 s each on 4 vCPUs (AMD EPYC), summing to 11 s.", "HSE06+SOC single point with band energies, 4 runs (22 atoms, 12 k-points, light settings): from 2.1 min (bands at 9 k-points) to 2.7 min (bands at 12 k-points) on 32 vCPUs (AMD EPYC), summing to 9.8 min.", "BoltzTraP2, band interpolation and Boltzmann transport (22 atoms, 36 bands, 140 irreducible k-points): 10 s on 4 vCPUs (AMD EPYC).", "BoltzTraP2, band interpolation and search for valleys (22 atoms, 36 bands, 140 irreducible k-points): 4 s on 4 vCPUs (AMD EPYC).", "Together these used 6.2 vCPU-hours."]}}